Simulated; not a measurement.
{"formula": "Y3AuGe3", "space_group": "C2/m", "property": "plasma frequency and Fermi velocity", "method": {"name": "r²SCAN", "program": "The DFT code and BoltzTraP2 26.3.1", "known_error": "In our tests on 28 metals, its plasma frequencies missed the measured ones by 13% in the median and were mostly too high, most of all in the magnets Fe and FeSn, at 1.7 and 2.6 times the measured."}, "notes": ["BoltzTraP2 interpolated the bands from 4591 irreducible k-points. The sums over the Fermi surface are at 300 K, without spin–orbit coupling. The plasma frequency is Drude's, unscreened. All electrons are taken to have one mean free path λ, which isn't calculated. Correlations that make electrons heavier are left out."], "structure": {"cell": {"a": 10.714, "b": 4.328, "c": 14.02, "beta": 110.06}, "sites": [["Y", "4i", 0.0304, 0, 0.3772], ["Y", "4i", 0.1031, 0, 0.9256], ["Y", "4i", 0.2399, 0, 0.2224], ["Au", "4i", 0.2576, 0, 0.6129], ["Ge", "4i", 0.3726, 0, 0.4574], ["Ge", "4i", 0.379, 0, 0.925], ["Ge", "4i", 0.4783, 0, 0.7739]], "relaxed_in": "r²SCAN", "starting_structure": "a calculated one from the Alexandria database"}, "values": {"plasma_frequency_eV": 1.98, "rms_fermi_velocity_1e5_m_per_s": 3.57, "resistivity_times_mean_free_path_1e-16_ohm_m2": 48.4, "lowest_plasma_frequency_eV": 1.7, "highest_plasma_frequency_eV": 2.43, "resistivity_times_mean_free_path_along_best_axis_1e-16_ohm_m2": 31.7, "resistivity_times_mean_free_path_along_worst_axis_1e-16_ohm_m2": 69.7}, "ground_state": {"method": "r²SCAN", "program": "dft", "energy_above_hull_meV_per_atom": 31, "magnetic_order": "none"}, "notes_on_the_results": {"notes": ["The plasma frequency is 2.43 eV at 11° from c, 1.73 at 11° from the normal to the bc plane and 1.70 along b, with a root mean square of 1.98. On their own k-mesh, these sums have 0.26 states per eV and atom at the Fermi level.", "The resistivity times λ is 31.7 × 10⁻¹⁶ Ω m² at 8° from c, 62.2 along b and 69.7 at 8° from the normal to the bc plane, with a harmonic mean of 48.4."]}, "run_times": {"this_property": ["r²SCAN single point with band energies, 11 runs (14 atoms, 144 k-points): from 15 s (bands at 82 k-points) to 1.9 min (bands at 1,530 k-points) on 16 vCPUs (AMD EPYC), summing to 10 min.", "BoltzTraP2, band interpolation and Boltzmann transport, 4 runs (14 atoms, 7 bands): from 2 s (82 irreducible k-points) to 10 s (1,504 irreducible k-points) on 4 vCPUs (AMD EPYC), summing to 19 s.", "BoltzTraP2, band interpolation and Boltzmann transport (14 atoms, 7 bands, 4,591 irreducible k-points): 50 s on 32 vCPUs (AMD EPYC).", "Together these used 3.2 vCPU-hours."]}}